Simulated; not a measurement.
{"formula": "BaHgSe2", "space_group": "Pmc2_1", "property": "relaxed structure and ground state", "method": {"name": "vdW-DF-cx", "program": "VASP 6.6.1", "in_general": "The crystal is relaxed with density functional theory in VASP, a plane-wave PAW code, using vdW-DF-cx, a nonlocal van der Waals functional, with spin. DFT starts from a learned potential's guess (PET-MAD or PET-OMat) where that lies near the starting structure, and from the starting structure too where the guess goes far. A few collinear magnetic orders are tried wherever a moment survives, and the relaxation keeps the starting symmetry unless such an order lowers it. All this is at 0 K, for perfectly ordered crystals, without zero-point energy, spin–orbit coupling or a Hubbard U. VASP gives the energies, forces and stresses, and our own optimiser moves the atoms and the cell, with the stress corrected for the finite cutoff."}, "values": {"volume_Å3_per_atom": 30.47, "density_g_per_cm3": 6.76, "formation_energy_eV_per_atom": -1.184, "band_gap_eV": 0.83, "least_direct_gap_eV": 0.88, "magnetic_order": "none"}, "structure": {"cell": {"a": 4.361, "b": 14.801, "c": 7.552}, "sites": [["Ba", "2a", 0, 0.1013, 0], ["Ba", "2a", 0, 0.3919, 0.3192], ["Hg", "2b", 0.5, 0.144, 0.5083], ["Hg", "2b", 0.5, 0.3512, 0.8406], ["Se", "2a", 0, 0.2292, 0.6262], ["Se", "2b", 0.5, 0.0156, 0.2738], ["Se", "2b", 0.5, 0.2585, 0.1171], ["Se", "2b", 0.5, 0.4717, 0.6089]], "relaxed_in": "vdW-DF-cx", "starting_structure": "a measured one from the Crystallography Open Database", "before_relaxation": {"space_group": "Pmc2_1", "cell": {"a": 4.358, "b": 14.881, "c": 7.59}, "sites": [["Ba", "2a", 0, 0.1017, 0], ["Ba", "2a", 0, 0.3917, 0.322], ["Hg", "2b", 0.5, 0.1423, 0.5058], ["Hg", "2b", 0.5, 0.3504, 0.8371], ["Se", "2a", 0, 0.2247, 0.6183], ["Se", "2b", 0.5, 0.0166, 0.2766], ["Se", "2b", 0.5, 0.2608, 0.1106], ["Se", "2b", 0.5, 0.4703, 0.612]]}}, "measured": ["Measured at 153 K: a = 4.358 Å, b = 14.881 Å and c = 7.590 Å (Li et al., Journal of the American Chemical Society, 2016; COD 4125072). The relaxed volume is 1.0% smaller. In the measured cell, the relaxed fractional coordinates put every atom within 0.09 Å of its measured place."], "notes_on_the_results": {"notes": ["Relaxed BaHgSe₂: space group Pmc2_1, 16 atoms in the primitive cell, 30.47 Å³ per atom, 6.76 g/cm³", "Neighbours: Ba1 has 7 Se at 3.26 to 3.40 Å. Ba2 has 7 Se (4 at 3.31, 1 at 3.34 and 2 at 3.37 Å). Hg1 has 5 Se (3 at 2.60 to 2.67 and 2 at 3.10 to 3.41 Å). Hg2 has 5 Se (2 at 2.50, 2 at 3.26 and 1 at 3.31 Å, the nearest two 168° apart). Se1 has 4 Hg (2 at 2.67 and 2 at 3.26 Å, the nearest two 109° apart) and 2 Ba at 3.34 and 3.40 Å. Se2, Se3 and Se4 have 2 Hg (1 at 2.50 to 2.60 and 1 at 3.10 to 3.41 Å) and 4 Ba at 3.26 to 3.37 Å. The shortest Hg–Hg distance is 3.96 Å.", "Formation energy: −1.184 eV per atom, from bcc Ba (space group Im-3m), β-Hg (space group I4/mmm; vdW-DF-cx puts this form 13 meV per atom lower than α-Hg) and trigonal Se (space group P3_121).", "Magnetism: no moments survive from a start with parallel spins.", "Band gap (vdW-DF-cx): 0.83 eV, indirect, from a point near k = (0.05, 0, 0) to the zone-boundary point k = (0, 0.5, 0). At their nearest, the two edges' k-points lie 0.22 Å⁻¹ apart. The least direct gap is 0.88 eV, at the zone-boundary point k = (0, 0.5, 0). Here k is in the reciprocal axes of the conventional cell."]}, "run_times": {"this_calculation": ["VASP, vdW-DF-cx single point, 2 runs (16 atoms): 68 s (12 k-points, spin-polarised, light settings) and 2.1 min (40 k-points) on 32 vCPUs (AMD EPYC).", "The learned potential PET-OMat, finite-difference Hessian to precondition DFT's relaxation (16 atoms): 10 s on 4 vCPUs (AMD EPYC).", "VASP, vdW-DF-cx relaxation (16 atoms, 12 k-points, 4 steps): 3.5 min on 32 vCPUs (AMD EPYC).", "VASP, vdW-DF-cx single point with band energies (16 atoms, 24 k-points, bands at 52 k-points): 3.1 min on 32 vCPUs (AMD EPYC).", "Together these used 5.2 vCPU-hours."]}}